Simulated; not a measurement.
{"formula": "ZnC4O4·2H2O", "space_group": "C2/c", "property": "orbital make-up of the electronic states", "method": {"name": "r²SCAN, with Löwdin's projections of the states", "program": "our DFT code", "known_error": "In our tests on 61 crystals, our DFT code and VASP agreed within 0.05 eV on a centre and 1 point on a share nine times in ten, but another choice of orbitals often changes a share by 10 to 60% of itself, and typically moves a centre by 0.1 eV, or by 0.3 for an early metal's d and 0.7 for a metal's p."}, "notes": ["Our DFT code projects the states on free atoms' orbitals, made orthogonal by Löwdin's method, and our own script averages over energy, so counts and shares are approximate.", "A shell's centre is the mean energy of the middle 80% of its filled states, over all its element's atoms, and its marks are the means around their 10% and 90% points. Its count includes its share of the bonds, so a formally empty shell has one too.", "In our tests against measurement (in arXiv:1505.05245 and arXiv:2007.11150), r²SCAN put the d states of Zn and Cd 1.6 to 3.2 eV too high.", "Energies are from the valence-band top, and states are counted down to −12 eV, or −17 for Zn 3d. A shell may have gaps between its marks, so its centre is a mean and needn't be a level. Weight in a distant band can pull a mark far out, and the centre too.", "The shares of the highest filled and the lowest empty state are means over any states that are degenerate with them. Those within 0.3 eV can differ, since a flatter band nearby can outweigh that state.", "The rest of the states lies in shells that aren't named, such as most elements' outer s, or in no orbital, as between the atoms. Most metals' empty p shells aren't projected on, so their neighbours' counts and shares take in part of that weight.", "The remaining notes are on the crystal's structure and ground state.", "The gap in r²SCAN is typically 20 to 30% too narrow, by our tests."], "caution": "Some of these results are doubtful; see the notes after them.", "structure": {"cell": {"a": 13.133, "b": 7.17, "c": 7.753, "beta": 123.65}, "sites": [["Zn", "4c", 0.25, 0.25, 0], ["H", "8f", 0.0268, 0.1862, 0.941], ["H", "8f", 0.1388, 0.0782, 0.1329], ["C", "8f", 0.0417, 0.3716, 0.3401], ["C", "8f", 0.1397, 0.3817, 0.5564], ["O", "8f", 0.1068, 0.1293, 0.9952], ["O", "8f", 0.1257, 0.2876, 0.6797], ["O", "8f", 0.2301, 0.4824, 0.6057]], "relaxed_in": "r²SCAN", "starting_structure": "a measured one from the Crystallography Open Database"}, "values": {"filled_shells": {"Zn 3d": {"electrons_per_atom": 10.0, "centre_eV": -3.58, "lower_mark_eV": -5.2, "upper_mark_eV": -1.7}, "H 1s": {"electrons_per_atom": 0.4, "centre_eV": -6.98, "lower_mark_eV": -7.8, "upper_mark_eV": -3.7}, "C 2p": {"electrons_per_atom": 2.3, "centre_eV": -4.58, "lower_mark_eV": -10.3, "upper_mark_eV": -0.6}, "O 2p": {"electrons_per_atom": 4.9, "centre_eV": -3.25, "lower_mark_eV": -7.2, "upper_mark_eV": -0.5}}, "shares_within_0.3_eV_of_the_valence_band_top_percent": {"O 2p": 69, "C 2p": 19, "Zn 3d": 10, "the rest": 2}, "shares_within_0.3_eV_of_the_conduction_band_bottom_percent": {"C 2p": 65, "O 2p": 29, "H 1s": 1, "the rest": 4}, "shares_of_the_highest_filled_state_percent": {"O 2p": 73, "C 2p": 17, "Zn 3d": 9, "the rest": 1}, "shares_of_the_lowest_empty_state_percent": {"C 2p": 67, "O 2p": 28, "H 1s": 1, "the rest": 4}}, "ground_state": {"method": "r²SCAN", "program": "our DFT code", "energy_above_hull_meV_per_atom": 222, "magnetic_order": "none"}, "notes_on_the_results": {"notes": ["What a shell has below the lowest energy that is counted, as in the 2s bands of N, O and F, is left out, so its count can be short. That limit may run through a band here, so the marks and centres of C 2p may depend on it."]}, "run_times": {"this_property": ["Our DFT code, r²SCAN single point with density of states (30 atoms, 5×5×5 k-mesh, 10×10×10 k-mesh for the density of states): 49 s on 16 vCPUs (AMD EPYC)."]}}